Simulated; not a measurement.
{"formula": "Cs2TiH4F10", "space_group": "P2_1/c", "property": "electric field gradients and quadrupole couplings", "method": {"name": "r²SCAN", "program": "dft", "known_error": "In our tests on 74 crystals, 83 quadrupole couplings of various elements lay typically 10% from the measured ones, and within 25% four times in five, though small ones can be far off."}, "notes": ["The gradients are for atoms at rest. Vzz is the tensor's principal value of largest size. A coupling is the size of eQVzz/h, for the isotope's tabulated quadrupole moment Q (Stone, IAEA, INDC(NDS)-0833, 2021). A site's number counts its element's sites in the structure's order.", "Our tests had no ²H.", "The remaining notes are on the crystal's structure and ground state.", "The gap of a halide in r²SCAN is typically 25 to 35% too narrow, by our tests."], "values": {"sites": {"Cs": {"Vzz_1e21_V_per_m2": 2.46, "asymmetry": 0.58, "isotope": "133Cs", "quadrupole_coupling_size_MHz": 0.204, "highest_NQR_line_MHz": 0.042}, "Ti": {"Vzz_1e21_V_per_m2": -2.81, "asymmetry": 0.3, "Vzz_axis": "towards a neighbouring F", "isotope": "49Ti", "quadrupole_coupling_size_MHz": 16.8, "highest_NQR_line_MHz": 3.57}, "H1": {"Vzz_1e21_V_per_m2": 3.19, "asymmetry": 0.01, "isotope": "2H", "quadrupole_coupling_size_MHz": 0.22, "highest_NQR_line_MHz": 0.166}, "H2": {"Vzz_1e21_V_per_m2": 3.16, "asymmetry": 0.0, "isotope": "2H", "quadrupole_coupling_size_MHz": 0.219, "highest_NQR_line_MHz": 0.164}, "F1": {"Vzz_1e21_V_per_m2": 6.71, "asymmetry": 0.32}, "F2": {"Vzz_1e21_V_per_m2": 5.33, "asymmetry": 0.47}, "F3": {"Vzz_1e21_V_per_m2": 3.85, "asymmetry": 0.17}, "F4": {"Vzz_1e21_V_per_m2": 20.6, "asymmetry": 0.03}, "F5": {"Vzz_1e21_V_per_m2": 20.5, "asymmetry": 0.01}}}, "structure": {"cell": {"a": 7.681, "b": 7.08, "c": 10.319, "beta": 115.69}, "sites": [["Cs", "4e", 0.368, 0.2157, 0.8343], ["Ti", "2a", 0, 0, 0], ["H", "4e", 0.1762, 0.5974, 0.9985], ["H", "4e", 0.2212, 0.7028, 0.7718], ["F", "4e", 0.0244, 0.7501, 0.4485], ["F", "4e", 0.0467, 0.582, 0.6868], ["F", "4e", 0.2631, 0.0341, 0.0635], ["F", "4e", 0.2794, 0.5068, 0.0328], ["F", "4e", 0.3393, 0.7275, 0.3204]], "relaxed_in": "r²SCAN", "starting_structure": "a guess, made by putting other elements into another crystal's structure, and relaxing or resizing it with learned potentials"}, "ground_state": {"method": "r²SCAN", "program": "dft", "energy_above_hull_meV_per_atom": 0, "magnetic_order": "none"}, "run_times": {"this_property": ["r²SCAN single point with electric field gradients (34 atoms, 80 k-points): 19 s on 16 vCPUs (Intel Xeon)."]}}